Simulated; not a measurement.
{"formula": "Rb3VO2S2", "space_group": "Fmm2", "property": "band gap", "method": {"name": "HSE06, without phonons or spin–orbit coupling, but for the values that name the coupling", "program": "dft", "known_error": "In our tests on 25 oxides of early transition metals to which it gave 2 to 4 eV, HSE06 missed the measured gap, mostly an edge of absorption, by 0.4 eV on average, and was usually too wide."}, "notes": ["Coordinates of k are in the reciprocal axes of the conventional cell."], "caution": "The crystal's structure or ground state is in some doubt; see the notes after the results.", "structure": {"cell": {"a": 10.215, "b": 10.361, "c": 7.884}, "sites": [["Rb", "4a", 0, 0, 0], ["Rb", "8b", 0.25, 0.25, 0.1566], ["V", "4a", 0, 0, 0.5528], ["O", "8d", 0.1322, 0, 0.6765], ["S", "8c", 0, 0.1769, 0.3953]], "relaxed_in": "r²SCAN+rVV10", "starting_structure": "a calculated one, made by putting other elements into a structure from the Materials Project or the Crystallography Open Database and relaxing it with the learned potential PET-OMat"}, "values": {"band_gap_eV": 3.26, "gap_type": "indirect", "valence_top_at": "zone-boundary point k = (0, 1, 0)", "conduction_bottom_at": "zone-boundary point k = (0, 0, 1)", "least_direct_gap_eV": 3.32, "least_direct_gap_at": "zone-boundary point k = (0, 0, 1)", "band_gap_with_spin_orbit_eV": 3.26}, "ground_state": {"method": "r²SCAN+rVV10", "program": "dft", "energy_above_hull_meV_per_atom": 35, "band_gap_eV": 2.49, "magnetic_order": "none"}, "notes_on_the_results": {"notes": ["Spin–orbit coupling doesn't change the gap in r²SCAN on this structure, and so is taken not to change HSE06's.", "The remaining notes are on the crystal's structure and ground state.", "The crystal's relaxation moved far from the starting structure."]}, "run_times": {"this_property": ["HSE06 single point with band energies (8 atoms, 4×4×4 k-mesh, bands at 1 k-point): 17 s on 16 vCPUs (Intel Xeon).", "r²SCAN single point, 2 runs (8 atoms): 11 s (4×4×4 k-mesh) and 18 s (192 k-points) on 4 vCPUs (Intel Xeon).", "r²SCAN single point with band energies, 2 runs (8 atoms, 4×4×4 k-mesh): 6 s (bands at 16 k-points) and 19 s (bands at 57 k-points) on 4 vCPUs.", "r²SCAN+SOC single point with band energies (8 atoms, 4×4×4 k-mesh, with a search for the band edges over many further k-points): 26 s on 16 vCPUs (Intel Xeon).", "Together these used 15 vCPU-minutes.", "Of these, the runs added for a study of the band edges with spin–orbit coupling (methods run: r²SCAN, r²SCAN+SOC) used 11 vCPU-minutes.", "A calculation may also rest on runs that weren't added for it."]}}